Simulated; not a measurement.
{"material": "amorphous B₀.₈Ba₀.₂O₁.₄ on monolayer WSe₂", "family": "amorphous insulators on monolayer channels", "design": {"channel": "WSe2", "host": "B", "guest": "Ba", "share": 0.2, "nitrogen": 0}, "what": "one periodic stack of amorphous B₀.₈Ba₀.₂O₁.₄ and monolayer WSe₂, with two interfaces", "formula": "Ba12W12B48H8O88Se24", "method": "A stack is periodic, with one perfect trigonal prismatic sheet of 12 formula units between the two faces of a film of the insulator. The film was melted and quenched alone by the learned potential PET-MAD, with every mass set to 25 u, and four hydrogens on each face, which extra anions balance (two H₂O in an oxide). Restraints kept it within 21 Å, the anions apart, and each hydrogen on an anion near its face. That potential, with D3's dispersion, laid the sheet on the film and set the stack's height. Then r²SCAN+rVV10 relaxed its atoms for up to about eight steps at Γ, and r²SCAN at one other k-point lined up the sheet and the film's middle by the potentials at their atoms. The insulator's edges are medians over 6 cells of the glass alone, which PET-MAD quenched and r²SCAN relaxed. They are from PBE0 with 1/ε∞ of exact exchange, in one snapshot of PET-MAD's zero-point and 300 K vibrations. The sheet is cut from the 2H crystal, as r²SCAN+rVV10 relaxes that. Its edges are the free sheet's in HSE06, each moved as spin–orbit coupling moves r²SCAN's. The code is our DFT code, but for the crystal, the spin–orbit shifts and the glass's ε∞, which are VASP's.", "check_against_measurements": {"summary": "This method failed its check, against 20 barriers for holes by photoemission on MoS₂ and WS₂ of one or more layers. A change of insulator was 1.31 eV off (root mean square), where 0.5 was allowed and predicting no change gives 1.28. The values were 1.0 eV off, and the worst, one each of TiO₂ and ZnO, 2.5 eV. Three changes of channel on silica were 0.95 eV off, against 0.57. Six conduction edges by internal photoemission were from 0.4 eV too low to 1.4 eV too high. These figures are from before hydrogen was tethered to the anions in the melt. The channel's gap, which the barrier for electrons subtracts, is unchecked, as are the density, the permittivity and the bonds.", "properties": {}}, "caveats": ["The barriers rest on the dipoles of the film's faces, which the potential and the assumed amount of hydrogen set, and the standard errors leave that out. The potential feels no long-range field, and nothing keeps a film unpolarised. So a stack's barriers are for the film's middle, between faces whose own can differ by 2 eV. An insulator that is grown on a sheet may meet it quite differently, and its screening of the sheet's gap isn't included.", "A stack has a gap if r²SCAN gives it over 0.3 eV at its one k-point. The others are averaged in, and the mean is unsound if they are the majority.", "By our own rule, a cell is partly crystallised if its cations' strongest Bragg peak is over half a perfect crystal's. Glassy ones have 0.15 to 0.4 of it, and some lie between.", "The hybrid's gaps of these glasses can miss those of real films by about 2 eV either way. Silica's is 9.9 eV against a measured 8.9 (Afanas'ev and Stesmans, 2000).", "The quick quench leaves defects in some films, such as molecules of water, or silicon with under four anions."], "this_stack": {"electron_barrier_ev": 1.705, "hole_barrier_ev": 4.918, "r2scan_gap_at_one_k_point_ev": 2.292}, "mean_of_all_stacks": {"electron_barrier_ev": 2.662, "hole_barrier_ev": 3.962, "percent_with_a_gap": 100.0}, "partly_crystallised": false, "strongest_bragg_peak_of_the_cations": 0.126, "closest_pair_across_without_hydrogen": {"atoms": "Se–O", "angstrom": 3.12}, "hydrogens_on_no_anion": 0, "oxygens_with_two_or_more_hydrogens": 0, "quench_ps": 15.6, "structure_from_learned_potential": {"lattice_angstrom": [[11.424, 0.0, 0.0], [-5.712, 9.894, 0.0], [0.0, 0.0, 27.904]], "sites_fractional": [["W", 0.1695, 0.6443, 0.0612], ["Se", 0.8366, 0.3116, 0.0005], ["Se", 0.8358, 0.3093, 0.1194], ["W", 0.3366, 0.9774, 0.0608], ["Se", 0.0036, 0.6449, 0.0019], ["Se", 0.0025, 0.6439, 0.1207], ["W", 0.1691, 0.1434, 0.0605], ["Se", 0.8366, 0.8098, 0.0009], ["Se", 0.836, 0.8115, 0.1205], ["W", 0.3357, 0.4765, 0.0607], ["Se", 0.0031, 0.1437, 0.0005], ["Se", 0.002, 0.1435, 0.1199], ["W", 0.5033, 0.8105, 0.0605], ["Se", 0.1689, 0.4779, 0.0015], ["Se", 0.1683, 0.4757, 0.1198], ["W", 0.5031, 0.3105, 0.0604], ["Se", 0.1699, 0.9763, 0.0012], ["Se", 0.17, 0.9781, 0.1205], ["W", 0.6699, 0.6437, 0.061], ["Se", 0.3361, 0.3105, 0.0006], ["Se", 0.3361, 0.3101, 0.1202], ["W", 0.8361, 0.977, 0.0601], ["Se", 0.5028, 0.6427, 0.0018], ["Se", 0.5025, 0.6437, 0.1204], ["W", 0.6697, 0.1435, 0.0599], ["Se", 0.3362, 0.8099, 0.0013], ["Se", 0.3372, 0.8111, 0.1205], ["W", 0.8361, 0.4772, 0.0607], ["Se", 0.5027, 0.1436, 0.0007], ["Se", 0.504, 0.1443, 0.1198], ["W", 0.0031, 0.8111, 0.0611], ["Se", 0.6701, 0.4776, 0.001], ["Se", 0.6693, 0.4766, 0.1203], ["W", 0.002, 0.3096, 0.0602], ["Se", 0.669, 0.9762, 0.0002], ["Se", 0.67, 0.9772, 0.1193], ["O", 0.4241, 0.1306, 0.3862], ["Ba", 0.8253, 0.8289, 0.6365], ["O", 0.8533, 0.6259, 0.6688], ["B", 0.8071, 0.4192, 0.2372], ["O", 0.0302, 0.2893, 0.4746], ["O", 0.5986, 0.2007, 0.7191], ["O", 0.4122, 0.4677, 0.7753], ["O", 0.4494, 0.9246, 0.5038], ["O", 0.6453, 0.4164, 0.5526], ["O", 0.6859, 0.9839, 0.8554], ["B", 0.7783, 0.0531, 0.6872], ["B", 0.1106, 0.4795, 0.3933], ["O", 0.7396, 0.6685, 0.5581], ["Ba", 0.5673, 0.1868, 0.466], ["B", 0.3693, 0.8053, 0.4788], ["O", 0.4351, 0.6808, 0.7981], ["Ba", 0.0522, 0.61, 0.7155], ["Ba", 0.3779, 0.2007, 0.5896], ["B", 0.0574, 0.3961, 0.6255], ["O", 0.7797, 0.0636, 0.2998], ["O", 0.2264, 0.9167, 0.6273], ["B", 0.4013, 0.7072, 0.7496], ["O", 0.6552, 0.2967, 0.8124], ["O", 0.6419, 0.9979, 0.4274], ["Ba", 0.9466, 0.6503, 0.3465], ["O", 0.4603, 0.4856, 0.6109], ["B", 0.9309, 0.1437, 0.6109], ["O", 0.513, 0.751, 0.8982], ["B", 0.0601, 0.5671, 0.2449], ["O", 0.3257, 0.347, 0.5259], ["B", 0.6354, 0.288, 0.8632], ["O", 0.1955, 0.4848, 0.6208], ["O", 0.2363, 0.9721, 0.852], ["B", 0.4274, 0.6182, 0.8867], ["O", 0.427, 0.8621, 0.2582], ["O", 0.8903, 0.1278, 0.6595], ["B", 0.679, 0.3349, 0.7121], ["B", 0.1489, 0.5868, 0.4765], ["O", 0.0112, 0.8971, 0.3667], ["O", 0.7801, 0.4149, 0.7437], ["B", 0.0579, 0.0104, 0.7192], ["O", 0.626, 0.5768, 0.6711], ["Ba", 0.8415, 0.0353, 0.4873], ["Ba", 0.7638, 0.2887, 0.5938], ["O", 0.0393, 0.7738, 0.8846], ["O", 0.7464, 0.911, 0.2361], ["O", 0.2999, 0.5525, 0.9032], ["B", 0.087, 0.6831, 0.8904], ["B", 0.4394, 0.5683, 0.809], ["B", 0.7369, 0.816, 0.2682], ["O", 0.89, 0.0413, 0.5806], ["O", 0.1699, 0.1129, 0.743], ["O", 0.7755, 0.4911, 0.2689], ["B", 0.4469, 0.9648, 0.5509], ["B", 0.3278, 0.4655, 0.5153], ["O", 0.8178, 0.7597, 0.2653], ["O", 0.7434, 0.366, 0.4007], ["O", 0.9448, 0.0469, 0.4008], ["O", 0.0724, 0.9445, 0.6807], ["O", 0.5223, 0.0964, 0.562], ["O", 0.7888, 0.067, 0.7362], ["B", 0.2762, 0.6208, 0.6271], ["O", 0.9736, 0.4213, 0.65], ["B", 0.1654, 0.3512, 0.4517], ["O", 0.215, 0.7171, 0.8944], ["B", 0.9165, 0.9271, 0.3805], ["B", 0.2073, 0.954, 0.6752], ["O", 0.4068, 0.2027, 0.7552], ["O", 0.5164, 0.0997, 0.2454], ["O", 0.5563, 0.805, 0.374], ["O", 0.2251, 0.7045, 0.6373], ["B", 0.7488, 0.0265, 0.2551], ["O", 0.4201, 0.7934, 0.4358], ["O", 0.0441, 0.4929, 0.5053], ["O", 0.5436, 0.4376, 0.2654], ["O", 0.3254, 0.5734, 0.7239], ["O", 0.3426, 0.4139, 0.3053], ["O", 0.0669, 0.9954, 0.8881], ["O", 0.9819, 0.5468, 0.8956], ["B", 0.649, 0.1671, 0.2294], ["O", 0.367, 0.8623, 0.5812], ["B", 0.2798, 0.8351, 0.6177], ["O", 0.9294, 0.9729, 0.7322], ["O", 0.0783, 0.6657, 0.2732], ["B", 0.3738, 0.4891, 0.7307], ["B", 0.2957, 0.1436, 0.7257], ["O", 0.6665, 0.3935, 0.671], ["B", 0.4893, 0.1182, 0.3492], ["O", 0.465, 0.5454, 0.8552], ["Ba", 0.8564, 0.209, 0.3694], ["O", 0.3093, 0.1032, 0.6809], ["B", 0.1178, 0.9104, 0.8741], ["B", 0.5463, 0.8743, 0.4142], ["B", 0.4236, 0.5736, 0.5912], ["O", 0.3536, 0.2224, 0.2803], ["O", 0.2462, 0.7087, 0.4958], ["O", 0.4293, 0.0077, 0.7599], ["O", 0.3279, 0.1565, 0.4966], ["O", 0.7176, 0.1001, 0.2221], ["B", 0.6911, 0.5432, 0.5546], ["O", 0.7022, 0.301, 0.2193], ["B", 0.4622, 0.9884, 0.2754], ["O", 0.1302, 0.5773, 0.4272], ["O", 0.6538, 0.4467, 0.3397], ["B", 0.8682, 0.0287, 0.7611], ["O", 0.2128, 0.2526, 0.4525], ["O", 0.9036, 0.1831, 0.8691], ["B", 0.6517, 0.4552, 0.2901], ["O", 0.9372, 0.4624, 0.2251], ["O", 0.6181, 0.2221, 0.3355], ["B", 0.8138, 0.0643, 0.845], ["O", 0.6595, 0.9621, 0.6659], ["O", 0.1717, 0.5525, 0.2315], ["O", 0.754, 0.3712, 0.8893], ["Ba", 0.2094, 0.1519, 0.3667], ["B", 0.3487, 0.8877, 0.7269], ["O", 0.3929, 0.4246, 0.6914], ["Ba", 0.3058, 0.2178, 0.8487], ["O", 0.014, 0.2778, 0.5977], ["O", 0.641, 0.7701, 0.304], ["O", 0.8848, 0.0379, 0.8081], ["B", 0.5378, 0.885, 0.6923], ["B", 0.7252, 0.5378, 0.6707], ["B", 0.4102, 0.3634, 0.2845], ["B", 0.6649, 0.8073, 0.3519], ["O", 0.4012, 0.5763, 0.5437], ["B", 0.482, 0.1361, 0.7455], ["O", 0.2611, 0.475, 0.4772], ["B", 0.7714, 0.393, 0.7927], ["B", 0.2875, 0.2451, 0.49], ["O", 0.3169, 0.7666, 0.7533], ["O", 0.1489, 0.383, 0.4026], ["O", 0.5139, 0.2095, 0.8801], ["O", 0.8833, 0.4787, 0.8186], ["Ba", 0.3214, 0.6254, 0.314], ["O", 0.4357, 0.9984, 0.3219], ["B", 0.672, 0.3458, 0.3615], ["O", 0.8363, 0.2749, 0.5078], ["O", 0.7764, 0.8258, 0.3755], ["O", 0.5287, 0.7906, 0.7233], ["O", 0.2214, 0.878, 0.7129], ["Ba", 0.4292, 0.9152, 0.8494], ["B", 0.9679, 0.354, 0.4962], ["O", 0.4124, 0.6656, 0.6204], ["B", 0.8739, 0.4666, 0.8689], ["B", 0.4917, 0.497, 0.6593], ["O", 0.0602, 0.4821, 0.3506], ["O", 0.4368, 0.9125, 0.6852], ["H", 0.8812, 0.7949, 0.2392], ["H", 0.1463, 0.4771, 0.2101], ["H", 0.4381, 0.8611, 0.224], ["H", 0.4122, 0.1968, 0.2638], ["H", 0.5952, 0.8084, 0.8795], ["H", 0.2579, 0.6144, 0.904], ["H", 0.9769, 0.9499, 0.901], ["H", 0.8571, 0.1989, 0.8948]]}, "structure_after_r2scan": {"lattice_angstrom": [[11.424, 0.0, 0.0], [-5.712, 9.894, 0.0], [0.0, 0.0, 27.904]], "sites_fractional": [["W", 0.2063, 0.6084, 0.0625], ["Se", 0.8727, 0.2752, 0.0019], ["Se", 0.8717, 0.2738, 0.1216], ["W", 0.3722, 0.941, 0.0619], ["Se", 0.0403, 0.6089, 0.0029], ["Se", 0.039, 0.6086, 0.122], ["W", 0.2058, 0.1078, 0.0618], ["Se", 0.8727, 0.7746, 0.002], ["Se", 0.8721, 0.7746, 0.1219], ["W", 0.3723, 0.4409, 0.062], ["Se", 0.0386, 0.1083, 0.0022], ["Se", 0.0389, 0.1075, 0.1218], ["W", 0.5391, 0.7747, 0.0618], ["Se", 0.2047, 0.4409, 0.0026], ["Se", 0.2055, 0.4403, 0.1219], ["W", 0.5396, 0.275, 0.0615], ["Se", 0.2058, 0.941, 0.0019], ["Se", 0.2062, 0.942, 0.122], ["W", 0.7056, 0.6079, 0.0619], ["Se", 0.3723, 0.2746, 0.0017], ["Se", 0.373, 0.2743, 0.1217], ["W", 0.872, 0.9411, 0.0619], ["Se", 0.5387, 0.6075, 0.0021], ["Se", 0.539, 0.608, 0.1218], ["W", 0.706, 0.1075, 0.0615], ["Se", 0.3719, 0.7742, 0.0022], ["Se", 0.3736, 0.7755, 0.1222], ["W", 0.8724, 0.4415, 0.062], ["Se", 0.539, 0.1073, 0.0017], ["Se", 0.5394, 0.1079, 0.121], ["W", 0.0396, 0.7754, 0.0622], ["Se", 0.7064, 0.4421, 0.0018], ["Se", 0.7056, 0.4418, 0.1216], ["W", 0.0382, 0.2741, 0.0621], ["Se", 0.7056, 0.9407, 0.0016], ["Se", 0.7057, 0.9411, 0.1215], ["O", 0.4068, 0.1315, 0.385], ["Ba", 0.8328, 0.8505, 0.6355], ["O", 0.8541, 0.6496, 0.671], ["B", 0.7989, 0.3976, 0.2355], ["O", 0.0065, 0.2982, 0.4692], ["O", 0.5961, 0.2256, 0.7174], ["O", 0.4411, 0.5038, 0.7708], ["O", 0.4014, 0.9353, 0.4997], ["O", 0.63, 0.4207, 0.5554], ["O", 0.6899, 0.0003, 0.8583], ["B", 0.7899, 0.0785, 0.687], ["B", 0.0874, 0.4865, 0.3894], ["O", 0.7368, 0.675, 0.5595], ["Ba", 0.5495, 0.1958, 0.4652], ["B", 0.3285, 0.8148, 0.4749], ["O", 0.4518, 0.71, 0.7954], ["Ba", 0.049, 0.6328, 0.7202], ["Ba", 0.3612, 0.2187, 0.5892], ["B", 0.0399, 0.4106, 0.629], ["O", 0.7275, 0.0277, 0.3091], ["O", 0.2226, 0.9358, 0.6285], ["B", 0.415, 0.7354, 0.7474], ["O", 0.6518, 0.3151, 0.8114], ["O", 0.6134, 0.0007, 0.4295], ["Ba", 0.9329, 0.6547, 0.3399], ["O", 0.4536, 0.5065, 0.6063], ["B", 0.933, 0.1616, 0.6095], ["O", 0.5189, 0.7656, 0.9001], ["B", 0.0494, 0.5591, 0.2434], ["O", 0.2952, 0.3581, 0.5261], ["B", 0.6393, 0.2967, 0.8625], ["O", 0.1793, 0.4986, 0.6272], ["O", 0.236, 0.9825, 0.8464], ["B", 0.4383, 0.6363, 0.8845], ["O", 0.4164, 0.847, 0.2633], ["O", 0.9046, 0.1364, 0.6594], ["B", 0.6756, 0.36, 0.7108], ["B", 0.1113, 0.5916, 0.4729], ["O", 0.9757, 0.9006, 0.3597], ["O", 0.7725, 0.4415, 0.7433], ["B", 0.057, 0.0281, 0.7214], ["O", 0.6276, 0.6018, 0.664], ["Ba", 0.8277, 0.0395, 0.4832], ["Ba", 0.7399, 0.2823, 0.5957], ["O", 0.0443, 0.7844, 0.8821], ["O", 0.7398, 0.8913, 0.2466], ["O", 0.3072, 0.5627, 0.8969], ["B", 0.0919, 0.6941, 0.8886], ["B", 0.4612, 0.5995, 0.8059], ["B", 0.72, 0.7897, 0.2768], ["O", 0.8961, 0.0627, 0.5778], ["O", 0.1686, 0.1331, 0.7442], ["O", 0.7623, 0.4681, 0.2661], ["B", 0.4142, 0.9714, 0.5481], ["B", 0.2992, 0.4772, 0.5145], ["O", 0.7804, 0.7138, 0.2682], ["O", 0.7282, 0.3649, 0.3994], ["O", 0.9462, 0.0702, 0.3994], ["O", 0.0716, 0.9622, 0.6828], ["O", 0.4954, 0.1015, 0.5603], ["O", 0.7987, 0.0927, 0.7358], ["B", 0.2638, 0.6349, 0.6306], ["O", 0.9521, 0.4287, 0.6538], ["B", 0.1455, 0.3635, 0.4485], ["O", 0.2201, 0.7287, 0.8933], ["B", 0.8987, 0.9439, 0.3803], ["B", 0.2073, 0.9746, 0.6768], ["O", 0.4052, 0.2213, 0.7565], ["O", 0.5082, 0.0828, 0.2467], ["O", 0.5291, 0.8065, 0.3759], ["O", 0.2168, 0.722, 0.6409], ["B", 0.7237, 0.9985, 0.2631], ["O", 0.3847, 0.8019, 0.4335], ["O", 0.0129, 0.4958, 0.5027], ["O", 0.5296, 0.4155, 0.2613], ["O", 0.344, 0.6031, 0.721], ["O", 0.335, 0.3951, 0.3056], ["O", 0.0762, 0.0067, 0.8894], ["O", 0.9864, 0.558, 0.8931], ["B", 0.6404, 0.1444, 0.2304], ["O", 0.3443, 0.8662, 0.579], ["B", 0.2685, 0.8485, 0.6184], ["O", 0.9282, 0.9863, 0.7352], ["O", 0.0592, 0.6623, 0.2669], ["B", 0.3926, 0.5188, 0.7276], ["B", 0.2946, 0.164, 0.7269], ["O", 0.6648, 0.4176, 0.6691], ["B", 0.4724, 0.1146, 0.3489], ["O", 0.4847, 0.5734, 0.8516], ["Ba", 0.839, 0.2129, 0.3664], ["O", 0.3076, 0.1242, 0.6818], ["B", 0.1223, 0.9209, 0.8717], ["B", 0.516, 0.8796, 0.4144], ["B", 0.4065, 0.5887, 0.5893], ["O", 0.337, 0.2027, 0.2767], ["O", 0.2051, 0.7163, 0.4912], ["O", 0.4358, 0.0304, 0.7599], ["O", 0.3138, 0.1769, 0.4955], ["O", 0.7072, 0.074, 0.2272], ["B", 0.6824, 0.5489, 0.5566], ["O", 0.699, 0.2768, 0.2178], ["B", 0.4511, 0.9756, 0.2782], ["O", 0.0923, 0.5769, 0.4238], ["O", 0.6438, 0.4445, 0.3361], ["B", 0.8712, 0.0489, 0.7626], ["O", 0.1968, 0.2684, 0.45], ["O", 0.9026, 0.2092, 0.8685], ["B", 0.6403, 0.4409, 0.2861], ["O", 0.9308, 0.4438, 0.2258], ["O", 0.6014, 0.2182, 0.3351], ["B", 0.8158, 0.0857, 0.8468], ["O", 0.6677, 0.0027, 0.6646], ["O", 0.1658, 0.5476, 0.234], ["O", 0.7602, 0.377, 0.8874], ["Ba", 0.1961, 0.1555, 0.3641], ["B", 0.3539, 0.9115, 0.7268], ["O", 0.3995, 0.4468, 0.688], ["Ba", 0.3127, 0.2293, 0.8532], ["O", 0.0001, 0.2978, 0.598], ["O", 0.6331, 0.7511, 0.3154], ["O", 0.8857, 0.0594, 0.8095], ["B", 0.5453, 0.9196, 0.6905], ["B", 0.7257, 0.5615, 0.6689], ["B", 0.3985, 0.3435, 0.2818], ["B", 0.6471, 0.8167, 0.3587], ["O", 0.3714, 0.5885, 0.5429], ["B", 0.4836, 0.1585, 0.7461], ["O", 0.2363, 0.487, 0.4753], ["B", 0.7669, 0.4136, 0.7918], ["B", 0.2676, 0.261, 0.4888], ["O", 0.3259, 0.7894, 0.7514], ["O", 0.1366, 0.3988, 0.3991], ["O", 0.5197, 0.213, 0.88], ["O", 0.8815, 0.4958, 0.8169], ["Ba", 0.3148, 0.6063, 0.315], ["O", 0.4195, 0.9918, 0.3236], ["B", 0.6573, 0.344, 0.3599], ["O", 0.8137, 0.2722, 0.5084], ["O", 0.7553, 0.8575, 0.3881], ["O", 0.5413, 0.8255, 0.7206], ["O", 0.2248, 0.9002, 0.7142], ["Ba", 0.4342, 0.9316, 0.8514], ["B", 0.9419, 0.3566, 0.4939], ["O", 0.3975, 0.678, 0.6202], ["B", 0.8775, 0.4776, 0.8672], ["B", 0.4927, 0.5192, 0.6542], ["O", 0.0407, 0.4855, 0.3457], ["O", 0.4399, 0.9403, 0.6833], ["H", 0.829, 0.7349, 0.2382], ["H", 0.1458, 0.4733, 0.2127], ["H", 0.4231, 0.8421, 0.2289], ["H", 0.393, 0.1755, 0.2593], ["H", 0.6036, 0.8279, 0.8835], ["H", 0.2635, 0.6217, 0.9011], ["H", 0.9925, 0.9609, 0.9069], ["H", 0.8584, 0.2239, 0.8954]]}, "definitions": "The barrier for holes is the channel's valence edge less the insulator's, and that for electrons is the insulator's conduction edge less the channel's. By our own rule, the glass's valence edge passes over one filled level for every 20 anions, which in oxides usually puts it 0.2 to 0.7 eV under the highest, and with nitrogen can put it further. Its conduction edge passes over up to as many empty levels that are spread over fewer than ten atoms.", "run_times": ["r²SCAN and HSE06 on the channel in our DFT code, 2 runs (3 to 12 atoms): 24 to 45 s each on 16 vCPUs (AMD EPYC, Intel Xeon).", "melt, quench and vibrations of the glass with PET-MAD, 6 runs (120 atoms): 1,248 to 2,331 s each on 4 vCPUs (AMD EPYC, Intel Xeon).", "r²SCAN relaxation of the glass in our DFT code, 6 runs (120 atoms): 449 to 1,392 s each on 16 vCPUs (AMD EPYC, Intel Xeon).", "levels of the glass in our DFT code, once with HSE06 and twice with dielectric-dependent PBE0, 6 runs (120 atoms): 232 to 1,377 s each on 16 vCPUs (AMD EPYC, Intel Xeon).", "melt and quench of the film with PET-MAD, 16 runs (156 atoms): 1,257 to 3,129 s each on 4 vCPUs (AMD EPYC, Intel Xeon).", "relaxation of the sheet on the film with PET-MAD and D3, 16 runs (192 atoms): 306 to 1,503 s each on 4 vCPUs (AMD EPYC, Intel Xeon).", "r²SCAN+rVV10 relaxation of the stack in our DFT code, 16 runs (192 atoms): 70 to 248 s each on 16 vCPUs (AMD EPYC, Intel Xeon)."]}